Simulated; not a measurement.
{"reaction": "Si(iBu)(OMe)3 → SiH(OMe)3 + Me2C=CH2", "what": "β-Hydride elimination from iBu in isobutyltrimethoxysilane, in the gas", "ligands": {"iBu": "isobutyl", "OMe": "methoxo"}, "about": "Each species is calculated as one uncharged molecule in vacuum, in its lowest form found, whatever its form in a real solid, liquid or vapour. Molecules are chosen to fill series, and some have never been made.", "series": ["β-Hydride elimination from iBu in M(iBu)(OMe)3, in the gas", "β-Hydride elimination from X in Si(OMe)3X, in the gas", "β-Hydride elimination from iBu in Si(iBu)Z3, in the gas"], "method": {"program": "The DFT code, in Gaussian basis sets, with all electrons and scalar relativity (X2C).", "structures": "Shapes, conformers and spins were searched with the learned potential OrbMol-v2. The lowest few of each spin were then relaxed in PBE0-D3(BJ), which also gave the harmonic vibrations. That used x2c-TZVPPall on C and H, and the energies' basis on other atoms.", "energies": "Single points on those structures, each with a search for lower electronic states, in x2c-TZVPPall (quadruple zeta from K on) with added diffuse functions, and with no counterpoise correction. Open shells are unrestricted, and so is a singlet where that lowers it. Each species has the spin that is lowest in ωB97M-V, which is the main method. ωB97M(2) is a double hybrid.", "CCSD(T)": "On restricted Hartree–Fock orbitals, in x2c-TZVPPall, plus MP2's change on going to x2c-QZVPPall with added diffuse functions. Hf to Hg instead have cc-pwCVTZ-PP and cc-pwCVQZ-PP, with core potentials. The valence is correlated, with any shells just under it, and the rest is frozen. It isn't extrapolated to a complete basis.", "thermal_terms": "An ideal gas at 1 bar, of rigid rotors with PBE0-D3(BJ)'s unscaled harmonic vibrations. The entropy of modes under about 100 cm⁻¹ is damped by Grimme's formula. Only one conformer counts, so entropies and free energies of floppy molecules are rough. All the methods share these terms, and the spin–orbit shift.", "charges_and_bond_orders": "Intrinsic charges and spin populations come from the DFT code's own form of intrinsic atomic orbitals, and bond orders are Wiberg–Mayer indices in similar orbitals.", "spin_orbit_coupling": "Only degenerate radicals' first-order lowering is counted, from their PBE0 orbitals, or for a free atom from the DFT code's built-in PBE atom."}, "check_against_measurements": "This kind of step is unchecked, as the check had no such case. On 16 measured enthalpies of reductive elimination (of H2, CH4, SiH4 or a halogen, mostly from groups 13 and 14), ωB97M-V is off by a mean of 11 kJ/mol (3.7%), and passes the marks that were set beforehand.", "check_of_the_search": "Of 139 random reactions that were searched again, with 2.5 times the effort and other random starts, 0 of 263 species and 2 of 32 saddles came out over 4 kJ/mol lower. The largest fall in a barrier was 41 kJ/mol (13%). The reaction enthalpies moved by a mean of 0.1 kJ/mol (0.04%). That leaves out 1 whose repeat hadn't ended.", "products_less_reactants": {"enthalpy_at_298_K_kJ_per_mol": {"ωB97M-V": 119.7, "PBE0-D3(BJ)": 126.2, "r²SCAN-D4": 118.0, "ωB97M(2)": 117.9, "CCSD(T)": 114.9}, "agreement": "The 5 values agree on its sign. They span 11 kJ/mol, or 9% of ωB97M-V's.", "its_parts_kJ_per_mol": {"ωB97M-V electronic energy": 134.1, "spin–orbit shift": 0.0, "PBE0-D3(BJ) zero-point energy": -15.9, "heating to 298 K": 1.5}, "PBE0-D3(BJ)_entropy_at_298_K_J_per_mol_K": 185, "ωB97M-V_Gibbs_energy_at_1_bar_kJ_per_mol": {"298 K": 64, "500 K": 25, "700 K": -14}, "D3(BJ)_dispersion's_part_of_PBE0's_value_kJ_per_mol": 19.7}, "barrier": {"path": "One step, in the reactant's spin, in which a hydrogen moves from the ligand's β carbon to the centre, through a four-membered ring. No other mechanism was searched, and one may be faster.", "search": "It's the lowest found in 40 tries with the learned potential OrbMol-v2, refined in PBE0-D3(BJ). Only the potential's own saddle, which lies close by, was followed downhill to both sides.", "check_against_measurements": "This reaction counts as unchecked, as the check had too few cases like it. A check on 9 measured activation energies (of β-hydride elimination from alkyls of B, Al and Ga, and of the decay of SiH4, Si2H6 and GeH4) missed its marks, as only 5 gave a saddle in PBE0. With ωB97M-V added for such saddles, 9 of the same cases give one, and ωB97M-V is off by a mean of 10 kJ/mol (6.3%), and most on Si2H6, whose saddle lies under its products. Its changes between like molecules are 83% off, and too few are clear for a verdict.", "from_the_separate_reactants_to_the_saddle_without_tunnelling": {"enthalpy_at_298_K_kJ_per_mol": {"ωB97M-V": 300.6, "PBE0-D3(BJ)": 292.1, "r²SCAN-D4": 279.8, "ωB97M(2)": 304.9, "CCSD(T)": 308.3}, "agreement": "The 5 values agree on its sign. They span 29 kJ/mol, or 9% of ωB97M-V's.", "its_parts_kJ_per_mol": {"ωB97M-V electronic energy": 314.8, "spin–orbit shift": 0.0, "PBE0-D3(BJ) zero-point energy": -11.4, "heating to 298 K": -2.7}, "PBE0-D3(BJ)_entropy_at_298_K_J_per_mol_K": -22, "ωB97M-V_Gibbs_energy_at_1_bar_kJ_per_mol": {"298 K": 307, "500 K": 309, "700 K": 310}, "D3(BJ)_dispersion's_part_of_PBE0's_value_kJ_per_mol": -3.4}, "saddle_in_PBE0-D3(BJ)": {"imaginary_wavenumber_cm⁻¹": 554, "breaking": [{"bond": "C–H", "length_Å": 1.821, "order": 0.15}, {"bond": "Si–C", "length_Å": 2.1, "order": 0.4}], "forming": [{"bond": "Si–H", "length_Å": 1.592, "order": 0.52}], "moving_hydrogen's_intrinsic_charge_e": -0.23, "centre's_intrinsic_charge_e": 1.54, "atoms_Å": "Si 0.000 0.000 0.000; C 0.495 -1.325 2.894; C 0.575 0.039 2.299; C 1.818 0.822 2.554; C -0.583 0.695 1.894; H 1.433 -1.867 2.787; H 0.279 -1.200 3.961; H -0.309 -1.905 2.444; H 1.250 -0.639 0.749; H 1.773 1.164 3.594; H 2.714 0.215 2.428; H 1.878 1.701 1.915; H -0.575 1.776 1.815; H -1.544 0.221 2.051; C 2.444 0.875 -0.919; O 1.053 0.989 -0.823; H 2.827 0.036 -0.329; H 2.728 0.723 -1.964; H 2.919 1.795 -0.566; C -1.674 -1.995 -0.821; O -0.455 -1.570 -0.254; H -1.803 -1.607 -1.833; H -2.531 -1.669 -0.226; H -1.658 -3.086 -0.856; C -1.562 2.044 -0.936; O -1.381 0.688 -0.668; H -1.517 2.656 -0.024; H -0.808 2.424 -1.631; H -2.553 2.182 -1.375"}}, "rates": {"method": "Transition-state theory for this one path, with no tunnelling or recrossing. It's capped where the step or its reverse would outrun the collisions of hard spheres 5 Å across. It's the forward rate alone, in the high-pressure limit, so a small molecule at a reactor's pressure can be far slower, and a surface far faster. The rates aren't checked against measurements, and an error of 10 kJ/mol changes one 8-fold at 300 °C. The methods share their entropies, whose error can be tenfold too, and isn't in the spread.", "200 °C": {"log10_of_the_rate_per_s": {"ωB97M-V": -21.1, "PBE0-D3(BJ)": -20.2, "r²SCAN-D4": -18.8, "ωB97M(2)": -21.6, "CCSD(T)": -22.0}, "spread_across_methods_in_powers_of_ten": 3.1, "in_ωB97M-V": {"set_by": "the saddle", "ΔH_kJ_per_mol": 300, "log10_of_the_prefactor_of_exp(−ΔH/RT)_per_s": 12.0}}, "300 °C": {"log10_of_the_rate_per_s": {"ωB97M-V": -15.1, "PBE0-D3(BJ)": -14.3, "r²SCAN-D4": -13.2, "ωB97M(2)": -15.5, "CCSD(T)": -15.8}, "spread_across_methods_in_powers_of_ten": 2.6, "in_ωB97M-V": {"set_by": "the saddle", "ΔH_kJ_per_mol": 300, "log10_of_the_prefactor_of_exp(−ΔH/RT)_per_s": 12.2}}, "400 °C": {"log10_of_the_rate_per_s": {"ωB97M-V": -10.9, "PBE0-D3(BJ)": -10.2, "r²SCAN-D4": -9.3, "ωB97M(2)": -11.2, "CCSD(T)": -11.5}, "spread_across_methods_in_powers_of_ten": 2.2, "in_ωB97M-V": {"set_by": "the saddle", "ΔH_kJ_per_mol": 300, "log10_of_the_prefactor_of_exp(−ΔH/RT)_per_s": 12.4}}}, "species": [{"species": "Si(iBu)(OMe)3", "name": "isobutyltrimethoxysilane", "formula": "C7H18O3Si", "spin": "singlet", "starts_relaxed": {"by the learned potential": 56, "by DFT, until clearly higher": 3}, "in_PBE0-D3(BJ)": {"bonds_to_the_centre": [{"ligand": "iBu", "count": 1, "distances_Å": {"Si–C": 1.857}, "bond_order": 0.82, "relaxed_force_constant_N_per_m": 298, "ligand's_intrinsic_charge_e": -0.3}, {"ligand": "OMe", "count": 2, "distances_Å": {"Si–O": 1.631}, "bond_order": 0.77, "relaxed_force_constant_N_per_m": 473, "ligand's_intrinsic_charge_e": -0.46}, {"ligand": "OMe", "count": 1, "distances_Å": {"Si–O": 1.644}, "bond_order": 0.74, "relaxed_force_constant_N_per_m": 447, "ligand's_intrinsic_charge_e": -0.47}], "angles_degrees": {"C–Si–O": [105, 113, 114], "O–Si–O": [105, 108, 111]}, "centre's_charge_e": {"intrinsic": 1.68, "Bader": 3.16}, "dipole_moment_D": 1.15, "highest_filled_level_eV": -7.81, "orbital_gap_eV": 7.62, "zero_point_energy_kJ_per_mol": 659.4, "entropy_at_298_K_J_per_mol_K": 534, "strongest_harmonic_infrared_bands_[cm⁻¹,km/mol]": [[831, 134], [1146, 489], [1216, 260], [3021, 138], [3119, 140]], "atoms_Å": "Si 0.000 0.000 0.000; C 0.585 -1.672 2.865; C 0.780 -0.165 2.770; C 0.657 0.475 4.145; C -0.201 0.477 1.783; H 1.303 -2.117 3.557; H -0.418 -1.903 3.236; H 0.700 -2.163 1.897; H 1.796 0.024 2.404; H -0.348 0.320 4.551; H 1.371 0.043 4.851; H 0.834 1.551 4.100; H -0.098 1.567 1.817; H -1.231 0.270 2.099; C 2.452 -1.065 -0.504; O 1.553 0.017 -0.500; H 2.905 -1.202 0.483; H 1.958 -1.995 -0.795; H 3.247 -0.849 -1.220; C -1.841 -1.959 -0.067; O -0.537 -1.514 -0.350; H -2.006 -2.900 -0.592; H -2.597 -1.239 -0.399; H -1.976 -2.134 1.005; C -0.871 1.150 -2.256; O -0.828 1.124 -0.847; H -1.544 1.952 -2.561; H 0.120 1.341 -2.676; H -1.245 0.206 -2.663"}}, {"species": "SiH(OMe)3", "name": "trimethoxysilane", "formula": "C3H10O3Si", "spin": "singlet", "starts_relaxed": {"by the learned potential": 32, "by DFT, until clearly higher": 3}, "in_PBE0-D3(BJ)": {"bonds_to_the_centre": [{"ligand": "H", "count": 1, "distances_Å": {"Si–H": 1.477}, "bond_order": 0.85, "relaxed_force_constant_N_per_m": 290, "ligand's_intrinsic_charge_e": -0.2}, {"ligand": "OMe", "count": 2, "distances_Å": {"Si–O": 1.624}, "bond_order": 0.8, "relaxed_force_constant_N_per_m": 497, "ligand's_intrinsic_charge_e": -0.45}, {"ligand": "OMe", "count": 1, "distances_Å": {"Si–O": 1.636}, "bond_order": 0.75, "relaxed_force_constant_N_per_m": 469, "ligand's_intrinsic_charge_e": -0.47}], "angles_degrees": {"H–Si–O": [106, 110, 114], "O–Si–O": [106, 108, 113]}, "centre's_charge_e": {"intrinsic": 1.57, "Bader": 3.15}, "dipole_moment_D": 1.27, "highest_filled_level_eV": -8.22, "orbital_gap_eV": 8.08, "zero_point_energy_kJ_per_mol": 360.3, "entropy_at_298_K_J_per_mol_K": 430, "strongest_harmonic_infrared_bands_[cm⁻¹,km/mol]": [[875, 225], [897, 215], [1148, 541], [1218, 302], [3023, 134]], "atoms_Å": "Si 0.000 0.000 0.000; H 0.276 -0.875 -1.157; C 1.457 1.952 1.131; O 1.268 1.010 0.096; H 0.607 2.637 1.208; H 2.352 2.531 0.902; H 1.593 1.454 2.094; C -1.751 1.474 -1.395; O -1.428 0.768 -0.219; H -1.520 0.891 -2.294; H -1.207 2.421 -1.449; H -2.820 1.685 -1.387; C -1.235 -1.589 1.790; O -0.129 -0.802 1.408; H -1.082 -1.913 2.819; H -1.325 -2.478 1.158; H -2.165 -1.020 1.731"}}, {"species": "Me2C=CH2", "name": "isobutene", "formula": "C4H8", "smiles": "C=C(C)C", "spin": "singlet"}], "run_times": ["search over shapes, conformers and spins, with the learned potential OrbMol-v2, 3 runs (12 to 29 atoms): 18 to 202 s each on 4 vCPUs (AMD EPYC, Intel Xeon).", "PBE0-D3(BJ) relaxations and vibrations, in the DFT code (29 atoms): 151 s on 16 vCPUs (AMD EPYC).", "single points in four functionals, with PBE0's charges and bond orders, in the DFT code, 2 runs (29 atoms): 119 to 128 s each on 16 vCPUs (AMD EPYC).", "PBE0-D3(BJ) relaxations and vibrations, in the DFT code (17 atoms): 52 s on 8 vCPUs (AMD EPYC).", "single points in four functionals, with PBE0's charges and bond orders, in the DFT code (17 atoms): 43 s on 8 vCPUs (AMD EPYC).", "PBE0-D3(BJ) relaxations and vibrations, in the DFT code (12 atoms): 16 s on 4 vCPUs (AMD EPYC).", "single points in four functionals, with PBE0's charges and bond orders, in the DFT code (12 atoms): 53 s on 4 vCPUs (AMD EPYC).", "CCSD(T) in a triple-zeta basis, and MP2 in a quadruple-zeta one, in the DFT code, 2 runs (29 atoms): 39 to 41 s each on one H200.", "CCSD(T) in a triple-zeta basis, and MP2 in a quadruple-zeta one, in the DFT code (17 atoms): 108 s on 16 vCPUs (AMD EPYC).", "CCSD(T) in a triple-zeta basis, and MP2 in a quadruple-zeta one, in the DFT code (12 atoms): 16 s on 8 vCPUs (AMD EPYC).", "search for the saddle point, with the learned potential OrbMol-v2 (29 atoms): 1,006 s on 4 vCPUs (AMD EPYC).", "PBE0-D3(BJ) saddle search and vibrations, in the DFT code (29 atoms): 157 s on 16 vCPUs (AMD EPYC)."]}